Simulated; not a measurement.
{"fragment": "CHC", "formula": "C2H", "covered_by": "O*, 6 in the cell, or 5.6 a nm²", "face": "Rh(211)", "about": "Part of a network of reactions for the thermal atomic layer deposition of Rh on itself. The slab was cut from the crystal at rev-vdW-DF2's lattice (a = 3.811 Å), and is 8.4 Å thick, with its lowest 50% of atoms held. It has (111) terraces three atoms wide, between (100) steps. In rev-vdW-DF2's tests of this slab with Cl, CO and an adatom, a finer k-mesh than the energies' moved an energy of adsorption by up to 0.02 eV (1.3%), a wider cell (where the site was the same) by 0.006 eV (0.4%), and more held layers by 0.03 eV (1.7%), where the percentages are of those energies' mean size. The clean slab has no moment in rev-vdW-DF2, but r²SCAN+rVV10 has a magnetic state that is 2 meV an atom lower, which isn't used.", "method": "Plane-wave PAW DFT in our DFT code. rev-vdW-DF2 made the structures and vibrations, from starts that learned potentials proposed, and r²SCAN+rVV10, optB88-vdW and RPBE are single points on those structures. optB88-vdW is close kin to rev-vdW-DF2, so their agreement shows little. RPBE has no dispersion, so it binds large fragments too weakly, to the slab and to each other. A star marks what is adsorbed. Energies are electronic, with no zero-point energy unless they say so. PET-MAD ran with D3 dispersion. The slab is Rh72, with its lowest 36 atoms held, in a cell of 1.07 nm² by 22.5 Å, with a dipole correction. Its k-mesh is 2×2 shifted for structures and 3×3 for energies, which are extrapolated from a Gaussian smearing of 0.2 eV. Each energy had a search for lower electronic states. rev-vdW-DF2's also tested for a magnet, and the other methods have spin only where it found one. In a bond or a structure the slab's atoms are marked (s) and the layer's (l), and z is from the slab's highest atom under the layer alone. Atoms count as bonded within 1.22 times the sum of their covalent radii plus 0.1 Å, and hollows of different stacking aren't told apart. Wavenumbers are with the slab held still, so by the reduced mass the stretch of a bond to one of its atoms is too low, by up to about half where that atom is much the lighter. The layer is held still too, so the stretch of a heavy atom's bond to one of its light atoms can be several times too low. The layer's copies are spectators, and whatever the equation names is added to them. Every structure has that same count, which stay whole on the slab but are arranged anew, and its energy is taken against the layer alone, as its own search arranged it, which needn't be the lowest way. What is added can squeeze the spectators into the rest of a small cell, which can cost more than on a wide face at this coverage. Only a metal atom that is added, bare or in a complex, may bond to spectators, and not if one of its ligands is their like. Any other bond to one counts as another species, and so as another step. Whether such a layer would form, or last at a process's temperature, isn't tested here.", "the_layer_alone_in_rev-vdW-DF2": {"copies_by_their_bonds": {"O to 3 Rh": 6}}, "known_errors": ["Against 9 binding energies of H, O and small molecules on Ru, Rh and Ir, derived from measurements, the mean absolute error was 0.33 eV (29% of the mean size) in rev-vdW-DF2, 0.49 (43%) in r²SCAN+rVV10, 0.33 (29%) in optB88-vdW and 0.29 (25%) in RPBE. In rev-vdW-DF2, all of them were too strong. RPBE's error is mostly that of NH₃ and two alkanes, which it binds too weakly or not at all. In rev-vdW-DF2, 7 differences between them of over 0.2 eV (0.61 on average) were 25% off, and 100% had the right sign. So rev-vdW-DF2 missed our pass mark (0.2 eV and 25%, with differences under 50% off and 85% right in sign). Trends between faces are barely tested. No measured case had a halogen, a precursor or a large ligand, or was on Mo or a compound.", "That check is of clean faces. Among spectators only two values were checked, water's binding among O on Ru and CO's barrier to burning among O on Rh (with 0.44 of a layer, against the measured 0.5), and the mean absolute error was 0.18 eV (20% of the mean size) in rev-vdW-DF2, 0.33 (37%) in r²SCAN+rVV10, 0.18 (21%) in optB88-vdW and 0.27 (30%) in RPBE. These are too few for a pass.", "A lower arrangement may exist. A fragment that is no step's reactant has seldom had such a start.", "Of 161 random states and tops on covered faces, a search twice as long from another seed found one lower by over 0.1 eV for 29 (18%), by 1.12 eV at most, and only a higher one for 25. It found one for 1 of the 2 that had none.", "In 14 random cases with no spin in the narrower cells, VASP's r²SCAN+rVV10 gave the saddles' heights over their two ends within 0.008 eV of this program's on average (1.0% of their mean size), and 0.04 eV at worst."], "search": "The learned potential PET-MAD relaxed 68 starts, and then 32 changes to the lowest. Some were set aside, as it bonded to a spectator (2 starts); it broke up (1 start). Another learned potential relaxed the lowest again. DFT relaxed 5 of the proposed structures.", "reaction": "2 CH4(g) → CHC* + 3.5 H2(g)", "its_energy_eV": {"covered": {"rev-vdW-DF2": 2.1, "r²SCAN+rVV10": 2.34, "optB88-vdW": 2.2, "RPBE": 2.76, "range": "0.66 eV, 28% of their mean size (0.24 eV without RPBE)", "signs": "agree"}, "clean": {"rev-vdW-DF2": 1.49, "r²SCAN+rVV10": 1.59, "optB88-vdW": 1.61, "RPBE": 2.28}}, "rise_from_the_clean_face_eV": {"rev-vdW-DF2": 0.61, "r²SCAN+rVV10": 0.75, "optB88-vdW": 0.6, "RPBE": 0.49, "range": "0.26 eV, 42% of their mean size (0.15 eV without RPBE)", "signs": "agree"}, "in_rev-vdW-DF2": {"bonded": "C to 3 Rh; C to 2 Rh", "bonded_on_the_clean_face": "C to 3 Rh; C to 2 Rh", "bonds_to_the_slab_Å": {"C1–Rh(s)": [1.99, 2.0, 2.02], "C2–Rh(s)": [2.05, 2.08]}, "own_bonds_Å": {"C1–C2": 1.4, "C2–H3": 1.1}, "bader_charge_e": -0.37, "bader_charges_e": {"C1": -0.29, "C2": -0.19, "H3": 0.11}, "work_function_eV": {"the_layer_alone": 5.67, "with_it": 5.63}, "wavenumbers_cm-1": "376 382 410 482 546 732 977 1228 3023", "to_the_nearest_spectators_Å": ["C1–O(l) 2.90", "C2–O(l) 2.94", "C2–O(l) 3.63"], "structure_Å": "C1 0.00 0.00 -0.17; C2 -0.57 -0.81 0.81; H3 -0.45 -0.70 1.90; Rh(s) -1.23 0.69 -1.62; Rh(s) 0.93 -1.02 -1.61; Rh(s) 1.17 1.51 -0.71; Rh(s) -2.50 -0.97 0.06; Rh(s) -0.47 -2.67 -0.04; O(l) 0.27 2.77 0.64; O(l) -3.18 0.51 1.11; O(l) -0.10 -4.41 0.82"}, "run_times": ["a search for a fragment's layers with the learned potential PET-MAD (97 atoms): 5,657 s on 16 vCPUs (AMD EPYC).", "anneals by molecular dynamics, and relaxations with a learned potential, and not DFT (78 atoms): 107 s on one shared H100.", "relaxations with a learned potential, and not DFT, 2 runs (78 to 81 atoms): 1 to 2 s each on one shared H100.", "rev-vdW-DF2 relaxation of a slab in our DFT code, 10 runs (78 to 81 atoms): 67 to 291 s each on 16 vCPUs (AMD EPYC, Intel Xeon).", "rev-vdW-DF2 single point on a slab in our DFT code, with a search for lower electronic states, 4 runs (78 to 81 atoms): 24 to 522 s each on 16 vCPUs (AMD EPYC).", "a search for a fragment's poses with the learned potential PET-MAD (75 atoms): 126 s on 16 vCPUs (AMD EPYC).", "a search for a fragment's poses among spectators with the learned potential PET-MAD (81 atoms): 300 s on 16 vCPUs (Intel Xeon).", "r²SCAN+rVV10 single point on a slab in our DFT code, with a search for lower electronic states, 2 runs (78 to 81 atoms): 258 to 371 s each on 16 vCPUs (Intel Xeon).", "optB88-vdW single point on a slab in our DFT code, with a search for lower electronic states, 2 runs (78 to 81 atoms): 68 to 136 s each on 16 vCPUs (AMD EPYC, Intel Xeon).", "RPBE single point on a slab in our DFT code, with a search for lower electronic states, 2 runs (78 to 81 atoms): 52 to 63 s each on 16 vCPUs (AMD EPYC).", "rev-vdW-DF2 force constants of an adsorbate by finite differences in our DFT code (81 atoms): 388 s on 16 vCPUs (AMD EPYC)."]}